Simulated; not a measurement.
{"formula": "CaRuRhGe2", "space_group": "I-4m2", "property": "Bader charges", "method": {"name": "r²SCAN, with Bader's analysis of the density", "program": "our DFT code", "known_error": "In our tests on over 100 crystals, our DFT code's and VASP's mean charges of an element differed by 0.01 e in the median, and by about 0.3 e at most, in perchlorates, where our DFT code's match a calculation with all the electrons."}, "notes": ["A Bader charge is not an oxidation state: in a salt it's usually smaller, and in an alloy it also counts how the atoms share the space.", "Our own script averages the atoms' charges, and gives any maximum of the density on a bond between two like atoms of a non-metal or metalloid to those atoms.", "Electrons between the atoms, as in an electride, count as an atom's unless the density has a maximum there."], "structure": {"cell": {"a": 4.209, "c": 10.144}, "sites": [["Ca", "2a", 0, 0, 0], ["Ru", "2c", 0, 0.5, 0.25], ["Rh", "2d", 0, 0.5, 0.75], ["Ge", "4e", 0, 0, 0.3691]], "relaxed_in": "r²SCAN", "starting_structure": "a calculated one from the Open Quantum Materials Database"}, "values": {"mean_charges_e": {"Ca": 1.44, "Ru": -0.53, "Rh": -0.69, "Ge": -0.11}, "mean_basin_volumes_Å3": {"Ca": 13.5, "Ru": 19.9, "Rh": 19.9, "Ge": 18.2}}, "ground_state": {"method": "r²SCAN", "program": "our DFT code", "energy_above_hull_meV_per_atom": 0, "magnetic_order": "none"}, "run_times": {"this_property": ["Our DFT code, r²SCAN single point with Bader charges (5 atoms, 972 k-points): 22 s on 4 vCPUs (AMD EPYC)."]}}